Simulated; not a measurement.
{"formula": "RhAl", "space_group": "Pm-3m", "property": "relaxed structure and ground state", "method": {"name": "optB86b-vdW", "program": "VASP 6.6.1", "in_general": "The crystal is relaxed with density functional theory in VASP, a plane-wave PAW code, using optB86b-vdW, a nonlocal van der Waals functional, with spin. DFT starts from a learned potential's guess (PET-MAD or PET-OMat) where that lies near the starting structure, and from the starting structure too where the guess goes far. A few collinear magnetic orders are tried wherever a moment survives, and the relaxation keeps the starting symmetry unless such an order lowers it. All this is at 0 K, for perfectly ordered crystals, without zero-point energy, spin–orbit coupling or a Hubbard U. VASP gives the energies, forces and stresses, and our own optimiser moves the atoms and the cell, with the stress corrected for the finite cutoff."}, "values": {"volume_Å3_per_atom": 13.32, "density_g_per_cm3": 8.1, "formation_energy_eV_per_atom": -1.073, "band_gap_eV": 0.0, "magnetic_order": "none"}, "structure": {"cell": {"a": 2.987}, "sites": [["Rh", "1a", 0, 0, 0], ["Al", "1b", 0.5, 0.5, 0.5]], "relaxed_in": "optB86b-vdW", "starting_structure": "a calculated one from the Materials Project", "before_relaxation": {"space_group": "Pm-3m", "cell": {"a": 2.977}, "sites": [["Rh", "1a", 0, 0, 0], ["Al", "1b", 0.5, 0.5, 0.5]]}}, "notes_on_the_results": {"notes": ["Relaxed RhAl: space group Pm-3m, 2 atoms in the primitive cell, 13.32 Å³ per atom, 8.10 g/cm³", "Neighbours: Rh has 8 Al at 2.59 Å and 6 Rh at 2.99 Å. Al has 8 Rh at 2.59 Å and 6 Al at 2.99 Å.", "Formation energy: −1.073 eV per atom, from fcc Rh (space group Fm-3m) and fcc Al (space group Fm-3m).", "Magnetism: no moments. No lower state came from starting with parallel spins.", "Band gap (optB86b-vdW): none, so it is a metal. The density of states at the Fermi level, averaged over about 0.1 eV, is 0.24 per eV per atom."]}, "run_times": {"this_calculation": ["VASP, optB86b-vdW single point, 3 runs (2 atoms, light settings): from 13 s (1,458 k-points) to 19 s (1,458 k-points, spin-polarised) on 16 vCPUs (AMD EPYC), summing to 50 s.", "The learned potential PET-OMat, finite-difference Hessian to precondition DFT's relaxation, 2 runs (2 atoms): 9 s each on 4 vCPUs (AMD EPYC).", "VASP, optB86b-vdW relaxation, 2 runs (2 atoms, 3 steps): 43 s (13×13×13 k-mesh) and 46 s (4,394 k-points) on 16 vCPUs (AMD EPYC).", "VASP, optB86b-vdW single point with band energies (2 atoms, 1,458 k-points, bands at 146 k-points): 25 s on 16 vCPUs (AMD EPYC).", "Together these used 45 vCPU-minutes."]}}